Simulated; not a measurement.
{"formula": "BaRhF5", "space_group": "C2/c", "property": "effective masses", "method": {"name": "r²SCAN without spin–orbit coupling or phonons, as the bare bands' conductivity masses, averaged over each edge's carriers at 300 K", "program": "The DFT code and BoltzTraP2 26.3.1", "known_error": "We have no test on bands as narrow as its holes', whose masses depend strongly on the functional, and whose real carriers often hop as small polarons."}, "notes": ["A carrier's mass is the harmonic mean over directions.", "The distance to the next band is the least at one k-point, among the states within 0.1 eV of the edge.", "Values are capped at 50 mₑ. A heavier mass is only rough, and the interpolation's noise can make it far too light.", "Coordinates of k are in the reciprocal axes of the conventional cell."], "caution": "Some of these results are doubtful; see the notes after them.", "structure": {"cell": {"a": 9.84, "b": 7.193, "c": 7.913, "beta": 115.03}, "sites": [["Ba", "4e", 0, 0.4513, 0.25], ["Rh", "4a", 0, 0, 0], ["F", "4e", 0, 0.0683, 0.25], ["F", "8f", 0.0209, 0.2711, 0.9716], ["F", "8f", 0.2181, 0.0331, 0.6177]], "relaxed_in": "r²SCAN", "starting_structure": "a calculated one from the Alexandria database"}, "values": {"electron_mass_mₑ": 1.5, "electron_masses_by_direction_mₑ": {"along c": 0.52, "normal to the bc plane": 25, "along b": "over 50"}, "electron_density_of_states_mass_mₑ": 7.0, "effective_density_of_conduction_states_at_300_K_per_cm3": 4.6e+20, "conduction_bottom_at": "near k = (0, 0.58, 0)", "distance_to_the_next_conduction_band_eV": 1.5, "hole_mass_mₑ": 11, "hole_masses_by_direction_mₑ": {"along c": 4.4, "normal to the bc plane": 31, "along b": 43}, "hole_density_of_states_mass_mₑ": 15, "effective_density_of_valence_states_at_300_K_per_cm3": 1.5e+21, "valence_top_at": "zone-boundary point k = (1, 0, 0)", "distance_to_the_next_valence_band_eV": 0.0}, "ground_state": {"method": "r²SCAN", "program": "dft", "energy_above_hull_meV_per_atom": 118, "magnetic_order": "none"}, "notes_on_the_results": {"notes": ["Electrons, whose edge lies at a point near k = (0, 0.58, 0): 0.52 mₑ along c, 25.1 normal to the bc plane and 110 along b, with a harmonic mean of 1.51. Their density-of-states mass, with all bands and valleys, is 6.98 mₑ. At the edge's own wavevector, the next band lies 1.72 eV higher. Among the states within 0.1 eV of the edge, that vertical distance falls to about 1.50 eV.", "HSE06 puts the conduction bottom at zone-boundary point k = (1, 0, 0), so the electrons' masses may differ from these.", "The gap of these bands, 1.04 eV, is well under HSE06's with spin–orbit coupling, 2.83, but HSE06 can overstate the gaps of such compounds, so either may be the nearer.", "The remaining notes are on the crystal's structure and ground state.", "The crystal lies 118 meV per atom above another structure of this formula, one built by analogy with a form of BaMnF₅, in space group P2_12_12_1.", "In our tests on compounds of Rh, Ir, Pd, Pt or Au with oxygen or a halogen, so narrow a gap in r²SCAN was typically 45 to 65% narrower than HSE06's, which may itself be too wide."]}, "run_times": {"this_property": ["r²SCAN single point with band energies, 5 runs (14 atoms, 45 k-points): from 9 s (bands at 72 k-points) to 36 s (bands at 289 k-points) on 16 vCPUs (AMD EPYC), summing to 1.8 min.", "r²SCAN single point with band energies (14 atoms, 45 k-points, bands at 1 k-point): 10 s on 4 vCPUs (AMD EPYC).", "BoltzTraP2, band interpolation and Boltzmann transport (14 atoms, 6 bands, 589 irreducible k-points): 7 s on 4 vCPUs (AMD EPYC).", "Together these used 29 vCPU-minutes."]}}